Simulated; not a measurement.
{"formula": "Ba3Si2B6O16", "space_group": "P-1", "property": "vacancy", "of": {"defect": "O vacancy", "site": ["O", "2i", 0.2847, 0.1783, 0.3665], "charge": 0}, "method": {"name": "r²SCAN supercell, relaxed in a fixed cell", "program": "dft", "known_error": "In 25 pure metals the vacancy's energy was 0.3 eV from the measured one on average and up to 1.1 eV off, and O's in twelve oxides 0.8 eV and up to 1.9; no alloy or metallic compound was checked, and of magnetic compounds only two oxides, whose O vacancies were 0.3 and 0.9 eV too high."}, "notes": ["It is in a supercell of 108 atoms that repeats every 10.6 Å.", "In the compound the chemical potential of O is at most its element's, and wherever it is lower, the vacancy costs less by as much.", "Only the neutral defect was calculated, though in a crystal with a gap a charged one may cost less.", "An element's sites are numbered in the order in which the structure lists them.", "The remaining notes are on the crystal's structure and ground state.", "The gap in r²SCAN is typically 20 to 30% too narrow, by our tests."], "values": {"formation_energy_with_its_atom_put_in_its_element_eV": 5.98, "the_same_with_no_atom_moved_eV": 6.76, "element_as": "O₂ molecules", "change_of_net_moment_muB": 0.0}, "structure": {"cell": {"a": 5.032, "b": 7.572, "c": 8.547, "alpha": 77.17, "beta": 77.73, "gamma": 87.36}, "sites": [["Ba", "1a", 0, 0, 0], ["Ba", "2i", 0.1211, 0.5798, 0.7341], ["Si", "2i", 0.2589, 0.1738, 0.5595], ["B", "2i", 0.3167, 0.7597, 0.296], ["B", "2i", 0.469, 0.3047, 0.9755], ["B", "2i", 0.4787, 0.0916, 0.253], ["O", "2i", 0.0287, 0.7267, 0.3888], ["O", "2i", 0.2003, 0.3242, 0.9943], ["O", "2i", 0.2786, 0.972, 0.6724], ["O", "2i", 0.2847, 0.1783, 0.3665], ["O", "2i", 0.3551, 0.6391, 0.1784], ["O", "2i", 0.3655, 0.9451, 0.2048], ["O", "2i", 0.4041, 0.7715, 0.8954], ["O", "2i", 0.4987, 0.7057, 0.4147]], "relaxed_in": "r²SCAN", "starting_structure": "a measured one from the Crystallography Open Database"}, "ground_state": {"method": "r²SCAN", "program": "dft", "energy_above_hull_meV_per_atom": 0, "magnetic_order": "none"}, "notes_on_the_results": {"notes": ["Of the sites that DFT relaxed, the cheapest is O4.", "Relaxing moves the nearest atoms: 1 B by 0.24 Å inwards; 1 Si by 0.24 Å inwards. The distances that shorten by 0.4 Å or more, to under 3.6 Å, are 1 B–Si from 2.81 to 2.25 Å, 2 O–Si from 3.79 to 3.25 Å and 1 B–O from 4.00 to 3.51 Å.", "The crystal's gap in r²SCAN is 6.25 eV, and the vacancy leaves 2.0 electrons in it, about 0.9 eV above the valence band.", "A learned potential (PET-OMat) gave DFT its first guesses, and found no other low minimum by pushing the atoms around this vacancy. From the undistorted crystal, DFT reached the same energy. Also relaxed: O3, 0.06 eV higher (its largest move is Si's 0.28 Å, its shortest new contact is B–Si at 2.32 Å and its highest filled level lies about 0.9 eV above the valence band); O6, 0.26 eV higher (its largest move is O's 0.66 Å, its shortest new contact is B–B at 1.88 Å and its highest filled level lies about 1.3 eV above the valence band); O5, 0.27 eV higher (its largest move is B's 0.36 Å, its shortest new contact is B–B at 1.88 Å and its highest filled level lies about 1.3 eV above the valence band); O8, 0.29 eV higher; O1, 0.33 eV higher; O7, 0.35 eV higher; O2, 0.66 eV higher."]}, "run_times": {"this_property": ["The learned potential PET-OMat, relaxations of a supercell with a vacancy (107 atoms, 8 defect positions): 5.0 min on 16 vCPUs (AMD EPYC).", "r²SCAN relaxation in a fixed cell, 16 runs (8 k-points): from 36 s (108 atoms, 6 steps) to 85 s (107 atoms, 11 steps) on 16 vCPUs (AMD EPYC), summing to 15 min.", "r²SCAN single point, 41 runs: from 13 s (27 atoms, 72 k-points) to 75 s (107 atoms, 8 k-points, spin-polarised) on 16 vCPUs (AMD EPYC), summing to 30 min.", "r²SCAN single point (27 atoms, 32 k-points): 18 s on 4 vCPUs (AMD EPYC).", "Together these used 13 vCPU-hours.", "Its runs, timed or not, include those on the perfect crystal, but not any shared ones behind its element's energy."]}}